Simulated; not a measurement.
{"title": "A matched pair for the selective deposition of Si: SiHCl₃, with no inhibitor, on bare Ge and on SiO₂", "precursor": "SiHCl₃ [trichlorosilane]", "series": ["Selective deposition: SiHCl₃ [trichlorosilane], with no inhibitor, on two surfaces. The first is each member in turn, and the second is amorphous SiO₂ with 4.1 OH per nm²", "Selective deposition: each precursor, with no inhibitor, on two surfaces. The first is bare Ge(100), with buckled dimers (p(2×2)), and the second is amorphous SiO₂ with 4.1 OH per nm²"], "method": "Plane-wave PAW DFT, on periodic slabs. Learned potentials quenched any glass and proposed the poses and paths, and r²SCAN+rVV10 refined the lowest, so it gives the structures, bond lengths and charges. The other functionals' energies are single points on those structures, with hybrids only where the slab has a gap. A lower pose or path may exist, and only a few sorts of first reaction were searched.", "known_errors": "Such calculations failed our test of whether they predict a measured selectivity. A kinetic rule, which we fixed beforehand, turned their energies into a call of growth on one surface, on the other, or with no selectivity. It was right for 22 of 50 published cases (44%), where always saying “no selectivity” is right for 25. Of the 25 selective cases it got 6 and had 3 backwards, and it called 9 of the other 25 selective. Where all the functionals agreed it was right for 19 of 38. On 24 further cases it got 11, as does that same guess. This tests the slabs, the energies and that rule together, and says nothing of any one energy's accuracy. The simpler comparisons of rates that are given here weren't tested themselves, and neither they nor the methods' agreement should be read as a forecast of whether or where a film grows. Each surface is one small, ideal patch, which is taken to stay as it is. A rate is that of the most reactive site that was found, however scarce, so a face with few such sites can seem as reactive as one with many. Steps, grain boundaries, dirt, later reactions, the precursor's decomposition in the gas and the growth of nuclei are left out, so a ratio of first steps' rates isn't a film's selectivity. This method's transition states missed our check against measurements: r²SCAN+rVV10 put 18 of 19, mostly of small molecules on silicon and metals, lower against the gas than experiments do, and was off by 0.38 eV on average (76% of their mean size, or 3.7 decades in a rate at 250 °C), and rev-vdW-DF2 by 0.30 eV (59%). A second check judged r²SCAN+rVV10's mean errors by pass marks that we fixed beforehand. Its measurements are mostly of small molecules, and its desorptions mostly of weakly bound ones, near 200 K. The 55 free-energy barriers to desorption from metals were 22% off, mostly too high, which passes, but is no better than guessing one value for all (rev-vdW-DF2 was 30% off, mostly too low, and misses). Without Au and Ag r²SCAN+rVV10's error is 32%, which would miss. The 31 on bare oxides and graphite were 18% off, which passes (rev-vdW-DF2 was 29% off, and misses). The 20 prefactors of desorption were 1.5 decades off, mostly too high, which only just passes, but is no better than guessing one value for all. The 16 free-energy barriers to a first reaction on metals were 26% off, mostly too low, which misses (rev-vdW-DF2 was 26% off, mostly too low, and misses). The 14 free-energy barriers to a layer's decomposition on metals were 51% off, mostly too high, which misses, and is no better than guessing one value for all (rev-vdW-DF2 was 50% off, and misses). The worst was four times too high, in a perfect layer that left its fragments no free site, and 3 more layers gave no value. The 10 chances that a precursor reacts at a collision were 4.2 decades off, too high in 8, which misses, and is no better than guessing one value for all (rev-vdW-DF2 was 4.0 decades off, too high in 8, and misses). About half of those references are our estimates from the dose that saturates a face, whereas the calculation is for its best site. The 12 chances that H₂ or CH₄ reacts at a collision with a metal were 1.6 decades off, too high in 12, which passes (rev-vdW-DF2 was 1.0 decades off, too high in 10, and passes). The 43 full layers' densities were 27% off, which misses. On metals the outcome was right for 42 of 43 molecules that react on heating, and 18 of 27 that leave whole, which misses. Another 5 of its slowest cases hadn't ended. No rate was checked for a precursor of Mo, Ru or Hf, on a native oxide, or for any precursor on a layer. The SiO₂ slab isn't in its lowest form. The values here count from the slab as it was prepared, unless they say otherwise.", "definitions": "Energies are electronic ones, in eV, with no zero-point term. A binding energy, a top and a reaction energy count from the surface and the molecule apart, and are negative where they lie lower. A reaction's top is its highest saddle, or what stands in for one, and its products may lie higher still. Its barrier is that top above the whole molecule's bound state, as it's given. No barrier was searched between that state and the gas or a path's start, so the desorption barrier is taken as the binding's size. A reaction's values are those of the site where its path was followed, and its product may lie lower at another. A table of the fastest reaction's rates takes each method's own fastest at each temperature. A star marks what is bound to the surface, and ·H a molecule or ligand that has taken up a hydrogen.", "rates": {"about": "Rates are by transition-state theory, from each named method's energies on r²SCAN+rVV10's structures, with a value for each temperature. The spread is the range of the methods' logarithms. rev-vdW-DF2 and optB88-vdW are close kin, so their agreement shows little. Gases are ideal, with their translation, rigid rotation, symmetry number and spin. Calculated vibrations are r²SCAN+rVV10's harmonic ones, of the whole molecule and of the surface's light atoms that it engages. A small imaginary one counts as real, and any under 50 cm⁻¹ is raised to that. Estimated vibrations come from a rule of ours, which turns a gas's rigid motions into soft vibrations and is fitted to calculated ones, so their prefactors are only typical ones. On 919 calculated states, most of them outside that fit, it misses the free energy's thermal part by 12% on average (about 13-fold in a rate at 280 °C), and by far more with bulky ligands, so it's shifted to match a like calculated state where there is one. Every site is taken to cover 0.2 nm², to match the calculated one, to ignore its neighbours and to trap each molecule that strikes it while it's empty. Desorption follows from that by detailed balance. “At once” marks a constant over kT/h, about 10¹³ s⁻¹, where this theory fails and no spread is given. A reaction's rate is how fast an unreacted site is converted for good, if that were its only reaction. A product can fall back until its by-product leaves, or until a further step uses it up, which is assumed to take a second. Only the time that a site spends unreacted is counted, so a rate can exceed that step's. The rate includes the wait for a molecule, so it can't exceed the collisions, and methods that all reach that limit may still differ on the barrier. Tunnelling, other conformers and a weakly bound molecule's free gliding are left out, so the spread isn't the whole error. These are single steps on an ideal face, and not rates of growth.", "celsius": [400, 500, 600], "pressures_Pa": {"precursor": 10}}, "surfaces": {"bare Ge": {"is": "bare Ge(100), with buckled dimers (p(2×2))", "note": "The p(2×2) buckling stands in for the real face's closely related c(4×2).", "slab's_band_edges_from_the_vacuum_eV": {"r²SCAN+rVV10": {"highest_filled": -5.0, "lowest_empty": -4.58}, "HSE06-D3(BJ)": {"highest_filled": -5.1, "lowest_empty": -4.34}}}, "SiO₂": {"is": "amorphous SiO₂ with 4.1 OH per nm²", "note": "This is one patch of 1.5 nm² of one glass, whose sites differ from each other and from other patches'. It has strained small rings, and hollows about 5 Å deep.", "slab's_band_edges_from_the_vacuum_eV": {"r²SCAN+rVV10": {"highest_filled": -8.15, "lowest_empty": -1.93}, "HSE06-D3(BJ)": {"highest_filled": -9.09, "lowest_empty": -1.75}}}}, "precursor_on_the_clean_surfaces": {"bare Ge": {"cell": "1.28 nm², 72 atoms before the gas, 2×2 k-points and 510 eV", "doubts": ["Scissions were searched for within a row of dimers. One across the trough between two rows is given only if a pose fell that way, and its top might be lower, as one molecule's was by 0.25 eV."], "whole_molecule": {"held_by": "no bond or hydrogen bond, going by distances", "shortest_distances_Å": {"its Cl to the face's Ge": 2.95}, "binding_energy_eV": {"r²SCAN+rVV10": -0.48, "rev-vdW-DF2": -0.4, "optB88-vdW": -0.52, "HSE06-D3(BJ)": -0.68, "spread": "0.28 eV (58%)"}, "vibrations": "calculated", "desorption": {"log10_rate_constant_per_second": {"r²SCAN+rVV10": ["at once", "at once", "at once"], "rev-vdW-DF2": ["at once", "at once", "at once"], "optB88-vdW": [12.8, 13.2, "at once"], "HSE06-D3(BJ)": [11.7, 12.2, 12.6]}}}, "fastest_reaction_by_r²SCAN+rVV10_at_500_C": {"equation": "SiHCl₃ → SiHCl₂* + Cl* (one of its paths)", "doubts": ["Some of these results are doubtful; see the notes after them."], "sort": "scission of its Si–Cl bond", "lengths_at_its_top_Å": {"Si–Cl, parting": 2.13, "Si–Ge, forming": 3.04, "Cl–Ge, forming": 2.67}, "barrier_eV": {"r²SCAN+rVV10": 0.44, "rev-vdW-DF2": 0.42, "optB88-vdW": 0.46, "HSE06-D3(BJ)": 0.49, "spread": "0.07 eV (16%)"}, "top_eV": {"r²SCAN+rVV10": -0.05, "rev-vdW-DF2": 0.02, "optB88-vdW": -0.07, "HSE06-D3(BJ)": -0.2, "spread": "0.22 eV"}, "reaction_energy_eV": {"r²SCAN+rVV10": -1.64, "rev-vdW-DF2": -1.36, "optB88-vdW": -1.48, "HSE06-D3(BJ)": -1.85, "spread": "0.49 eV (30%)"}, "vibrations": "calculated", "log10_prefactor_per_second_at_500_C": 12.1, "notes_on_the_results": {"doubts": ["By r²SCAN+rVV10 at 500 °C its product mostly falls back, so its rate rests on the assumed further step, and would be higher if that is quicker."]}}, "log10_rate_of_the_fastest_reaction_per_site_per_second": {"r²SCAN+rVV10": [-0.5, -1.7, -2.9], "rev-vdW-DF2": [-2.3, -3.5, -4.4], "optB88-vdW": [-1.4, -2.7, -3.7], "HSE06-D3(BJ)": [0.9, -0.3, -1.6], "spread": [3.2, 3.2, 2.8]}, "other_reactions": [{"equation": "SiHCl₃ → SiHCl₂* + Cl* (one of its paths)", "r²SCAN+rVV10": {"top_eV": -0.05, "reaction_energy_eV": -1.6}, "notes_on_the_results": {"doubts": ["At 500 °C its product mostly falls back."]}}]}, "SiO₂": {"cell": "1.45 nm², 101 atoms before the gas, 1×1 k-points and 540 eV", "whole_molecule": {"held_by": "1 hydrogen bond between its Cl and the face's H", "shortest_distances_Å": {"its Cl to the face's H": 2.56}, "bader_charge_of_the_bound_molecule_e": 0.02, "binding_energy_eV": {"r²SCAN+rVV10": -0.62, "rev-vdW-DF2": -0.58, "optB88-vdW": -0.82, "HSE06-D3(BJ)": -0.78, "ωB97M-V": -0.68, "spread": "0.24 eV (39%)"}, "vibrations": "calculated", "desorption": {"log10_prefactor_per_second_at_500_C": 15.6, "log10_rate_constant_per_second": {"r²SCAN+rVV10": [12.1, 12.6, 12.9], "rev-vdW-DF2": [12.5, 12.9, 13.2], "optB88-vdW": [10.7, 11.3, 11.8], "HSE06-D3(BJ)": [11.0, 11.6, 12.0], "ωB97M-V": [11.7, 12.2, 12.6], "spread": [1.8, 1.6, 1.4]}}}, "fastest_reaction_by_r²SCAN+rVV10_at_500_C": {"equation": "O–H* + SiHCl₃ → O–SiHCl₂* + HCl", "doubts": ["Some of these results are doubtful; see the notes after them."], "sort": "exchange of its Cl with the face's O–H", "lengths_at_its_top_Å": {"O–Si, forming": 1.9}, "barrier_eV": {"r²SCAN+rVV10": 0.83, "rev-vdW-DF2": 0.89, "optB88-vdW": 0.99, "HSE06-D3(BJ)": 0.97, "ωB97M-V": 0.92, "spread": "0.16 eV (19%)"}, "top_eV": {"r²SCAN+rVV10": 0.21, "rev-vdW-DF2": 0.31, "optB88-vdW": 0.17, "HSE06-D3(BJ)": 0.19, "ωB97M-V": 0.24, "spread": "0.14 eV (67%)"}, "reaction_energy_with_the_by_product_in_the_gas_eV": {"r²SCAN+rVV10": -0.29, "rev-vdW-DF2": -0.24, "optB88-vdW": -0.37, "HSE06-D3(BJ)": -0.36, "ωB97M-V": -0.34, "spread": "0.13 eV (45%)"}, "desorption_barrier_of_the_by_product_eV": {"r²SCAN+rVV10": 0.44, "rev-vdW-DF2": 0.36, "optB88-vdW": 0.41, "HSE06-D3(BJ)": 0.39, "ωB97M-V": 0.37, "spread": "0.08 eV (18%)"}, "vibrations": "calculated", "log10_prefactor_per_second_at_500_C": 10.3, "notes_on_the_results": {"doubts": ["Its top is that of an earlier step, on the one way that DFT traced back from its path's start, and another way might be lower."]}}, "log10_rate_of_the_fastest_reaction_per_site_per_second": {"r²SCAN+rVV10": [-3.0, -2.7, -2.6], "rev-vdW-DF2": [-3.7, -3.4, -3.2], "optB88-vdW": [-2.7, -2.5, -2.4], "HSE06-D3(BJ)": [-2.8, -2.6, -2.5], "ωB97M-V": [-3.2, -2.9, -2.8], "spread": [1.0, 0.9, 0.8]}, "other_reactions": [{"equation": "O–H* + SiHCl₃ → O–SiCl₃* + H₂", "r²SCAN+rVV10": {"top_eV": 0.58, "reaction_energy_with_the_by_product_in_the_gas_eV": -1.16}}]}}, "comparison": {"about": "These are calculated steps on ideal slabs, and no forecast of whether or where a film grows, even where the methods agree. A rule that we built on such steps called 22 of 50 published cases of selective deposition rightly (44%), where always saying “no selectivity” gets 25. What follows comes from the same states as the rates above. The precursor's uptake is how often an empty site gains it for at least a second. Where the bound molecule stays that long, every collision is assumed to count, less any that a calculated saddle before that state turns back. Otherwise it's the collisions times the chance of its likeliest reaction that leaves its central atom there. It has a range where a product can fall back or carry that atom off, or where the whole molecule, if it ignored its neighbours, would fill most sites but leaves within a second, as the further step that uses that state up takes a second or no time. Where r²SCAN+rVV10 has a by-product leave within that second, its calculated exit is the further step, and gives no range.", "log10_of_the_precursor's_uptake_on_bare Ge_over_that_on_SiO₂": {"r²SCAN+rVV10": [2.5, "1.0 to 2.7", "-0.3 to 2.6"], "rev-vdW-DF2": ["1.4 to 3.2", "-0.1 to 3.0", "-1.3 to 2.9"], "optB88-vdW": ["1.2 to 2.7", "-0.3 to 2.6", "-1.4 to 2.5"], "HSE06-D3(BJ)": [3.7, "2.3 to 3.6", "0.9 to 3.4"], "spread": [2.5, 2.6, 2.3]}, "at_500_C": "By r²SCAN+rVV10, on bare Ge the precursor is taken up by reacting (SiHCl₃ → SiHCl₂* + Cl* (one of its paths)), at about 10^-2 s⁻¹, or at about 10^0 s⁻¹ if that product, which can fall back, is used up at once. On SiO₂ the precursor is taken up by reacting (O–H* + SiHCl₃ → O–SiHCl₂* + HCl), at about 10^-3 s⁻¹. On SiO₂ that reaction may have an easier way than the one that is given, so the rate may be too low. Its calculated uptake is at least tenfold faster on bare Ge by r²SCAN+rVV10 and HSE06-D3(BJ), but left undecided between the two by rev-vdW-DF2 and optB88-vdW."}, "run_times": {"about": "Measured hours of all the calculations that this pair draws on, most of which other records share. A card is a GPU.", "programs": ["dft", "dft", "PET-MAD-S 1.6.0", "simple-dftd3 1.7"], "r²SCAN+rVV10": {"core_hours": 111.36}, "rev-vdW-DF2": {"core_hours": 11.66}, "optB88-vdW": {"core_hours": 8.44}, "HSE06-D3(BJ)": {"core_hours": 43.06}, "ωB97M-V": {"core_hours": 36.23, "card_hours": 0.01}, "searches, and other runs": {"core_hours": 90.02, "card_hours": 0.09}}}